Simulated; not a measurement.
{"formula": "LiNbO3", "space_group": "R3c", "property": "point defect", "of": {"defect": "interstitial O"}, "method": {"name": "r²SCAN supercell at one k-point, searched from several starting structures in PBEsol, relaxed in VASP, given its energies by single points in our DFT code, corrected for its size, and set against HSE06's band edges, with VASP's changes of energy in a larger supercell of 190 atoms", "program": "VASP 6.6.1 for the supercells' structures, with our DFT code for their energies, our DFT code for the band edges and the permittivity, and pydefect 0.10.1 for the correction", "known_error": "This sort of defect wasn't checked systematically, but donors' levels deeper than 0.1 eV were 0.4 eV from measured ones on average, and anion vacancies' 0.6 eV; formation energies were 0.5 eV off for Schottky and Frenkel pairs, nearly all in halides, and a like calculation of neutral oxygen vacancies was 0.8 eV off; those tests had no larger supercell. All those tests but the oxygen vacancies' had VASP's energies for the supercells, and not our DFT code's. The cells weren't relaxed again in our DFT code, which would usually change the energies only slightly. A capture's relaxation and emission peak are more sensitive to that."}, "notes": ["Charges from +4 to −2 were calculated, in a supercell of 80 atoms whose images lie 10.3 Å apart. There, at one mean-value k-point, away from Γ, VASP relaxed 33 defect structures with PBEsol, and then, with r²SCAN, the best at each charge that the defect held. A relaxation stops, often at its first step in the second functional, once it is predicted to gain under 4 meV more in the first or 8 meV in the second, and that gain is counted. One that runs out of steps may have up to 50 meV left. The size correction (after Kumagai and Oba) uses a static permittivity of 24 to 39 by axis.", "Each charge's spin was chosen in PBEsol, at a k-point that splits degenerate levels, so a higher one may be the true one. Only its likeliest places were calculated, so a lower one may have been missed. Only the nearest neighbours are listed, so longer bonds may be left out. In such a compound of Nb, HSE06's gap may be too wide as well as too narrow, and the levels' depths err with it. The edges' error also passes into the formation energies of charged states, and of those with a shallow or localised carrier.", "The remaining notes are on the crystal's structure and ground state.", "In a wide-gap oxide of Ti, V, Nb, Ta, Mo or W, the gap in r²SCAN is typically 0 to 15% below the measured edge of absorption, by our tests."], "caution": "Some of these results are doubtful; see the notes after them.", "values": {"host_band_gap_eV": 5.03, "stable_charges": [2, 1, 0, -2], "further_charges_may_be_stable": true, "transition_levels": [{"charges": "+2/+1", "above_valence_band_eV": 1.47, "below_conduction_band_eV": 3.56}, {"charges": "+1/0", "above_valence_band_eV": 1.84, "below_conduction_band_eV": 3.19}, {"charges": "0/-2", "above_valence_band_eV": 2.9, "below_conduction_band_eV": 2.13}], "formation_energy_with_fermi_level_at_valence_band_top_eV": {"+2": -0.42, "+1": 1.05, "0": 2.89, "-1": 6.17, "-2": 8.69}, "formation_energy_with_fermi_level_in_mid_gap_eV": 2.89, "growth_for_these_energies": {"favours_the_defect": "most", "chemical_potentials_from_elements_at_0_K_eV": {"O": -1.1}, "in_equilibrium_with": ["O₂ gas at 1000 K and 1 bar"]}, "opposite_growth": {"chemical_potentials_from_elements_at_0_K_eV": {"O": -3.55}, "in_equilibrium_with": ["solid LiNbO₂ from the Materials Project"], "adds_to_formation_energy_eV": 2.45}, "unpaired_electrons": {"+2": 0, "+1": 1, "0": 0, "-2": 0}, "capture_of_a_carrier": {"charge_before": -2, "captures": "hole", "zero_phonon_line_eV": 2.52, "relaxation_energy_eV": 1.13, "mean_phonon_energy_meV": null, "huang_rhys_factor": null, "classical_barrier_to_nonradiative_capture_eV": null, "emission_peak_if_radiative_eV": 1.39, "emission_width_at_300_K_eV": 0.64}}, "structure": {"cell": {"a": 5.137, "c": 13.885}, "sites": [["Li", "6a", 0, 0, 0], ["Nb", "6a", 0, 0, 0.2178], ["O", "18b", 0.0448, 0.3436, 0.2808]], "relaxed_in": "r²SCAN", "starting_structure": "a measured one from the Crystallography Open Database"}, "ground_state": {"method": "r²SCAN", "program": "our DFT code", "energy_above_hull_meV_per_atom": 0, "magnetic_order": "none"}, "notes_on_the_results": {"notes": ["Aligned by the mean electrostatic potential, HSE06's valence-band top lies 0.72 eV below r²SCAN's, and its conduction-band bottom 0.37 eV above r²SCAN's, whose gap is 3.94 eV with the supercell's settings. Unless it is said below, a deep level stays put while those edges move, so its depth changes by that edge's shift.", "The formation energies and levels are from single points in our DFT code with r²SCAN, at the same k-point, on the structures that VASP relaxed: the perfect cell's and the defect's at charges of +4, +3, +2, +1, 0, −1 and −2, and also as the trapped hole distorts it. The elements' energies are our DFT code's too, as the chemical potentials are. The structures, the spins, the orbitals that decide which states count, the changes in the larger supercell and the relaxation that follows a capture are VASP's. So are r²SCAN's own gap and band edges above, and the energy by which the perfect crystal traps a carrier, which therefore compares only roughly with the energies here.", "With r²SCAN, VASP also relaxed the states that are stable or nearly so in a larger supercell, of 190 atoms whose images lie 13.7 Å apart, and corrected them likewise. That changed their energies by +0.31 eV at +4, +0.11 eV at +3, +0.06 eV at +2, −0.03 eV at +1, 0.00 eV at 0, +0.01 eV at −1 and +0.07 eV at −2. The results include those changes, while the structures, the relaxation that follows a capture and any other state's energy are the first cell's. Counting from the valence-band top, the first cell alone gave (+4/+2) at 1.21 eV; (+2/+1) at 1.56 eV; (+1/0) at 1.81 eV; (0/−2) at 2.86 eV. Not all of that is settled. A still larger cell might move (+4/+2) by up to as much again, either way.", "The level (0/−2) takes more than one electron at once (negative U), and there the charge −1 lies 0.38 eV higher.", "At a charge of −2, it has 2 Li at 1.97 to 2.11 Å, 2 Nb at 2.00 to 2.04 Å and 3 O at 2.25 to 2.32 Å, and one O atom has moved 0.8 Å away from it. At a charge of 0, it has 1 O at 1.48 Å, and one O atom has moved 0.7 Å away from it. At a charge of +1, with one unpaired electron and 80% of the atoms' spin on two O, it has 1 O at 1.35 Å. At a charge of +2, it has 2 O at 1.42 to 1.51 Å. At a charge of +4, it has 2 O at 1.45 to 1.48 Å, and one O atom has moved 1.0 Å away from it.", "From its element at 0 K, whatever else that would form, it costs 1.10 eV less.", "At a charge of −2 the defect can capture a hole from the valence-band top, which frees 2.52 eV. The atoms then move, and give 1.13 eV to phonons, so the emission peaks at 1.39 eV. Of that relaxation, 0.27 eV is the correction for the cell's size, mostly for the ions' polarisation beyond it. The motion and its forces are only those within the cell. By the forces that set off that motion, the phonons' mean energy is 46 meV, and so the Huang–Rhys factor is 25. That makes the band 0.54 eV wide at half its height in the cold, and 0.64 eV at 300 K. The two states' parabolas cross 0.43 eV up, which is the classical barrier to capture without light. Any error in HSE06's gap passes into these energies. This capture is at the level (−1/−2), 2.52 eV above the valence-band top and 2.51 eV below the conduction-band bottom. That isn't among the levels above, since the state at a charge of −1 misses being stable by 0.38 eV where it comes nearest. In that state, with one unpaired electron and 84% of the atoms' spin on two O, it has 3 O at 2.02 to 2.46 Å, 2 Nb at 2.04 Å and 1 Li at 2.05 Å. The atoms' path between the two charges isn't known, so the phonons' energy, the Huang–Rhys factor and the barrier can't be trusted. The hole is taken from its band's edge, though by this method it first traps itself in this crystal, by 0.73 eV, which would lower the zero-phonon line by as much. In our tests in GaN, this method's emission peaks were 0.15 to 0.9 eV too low.", "At a charge of +4, but for the move of the valence-band top to HSE06's, holes are bound hardly more deeply than in the perfect crystal, if at all, and may lie on the host. So that charge isn't counted. Whether a charge more positive than +2 is stable isn't known, since that turns on an energy that this method can't give.", "These numbers aren't settled, and are only for information. With the Fermi level at the valence-band top, the formation energy came out at −2.58 eV at a charge of +4 and −1.48 eV at +3. Counted from the valence-band top, the runs put the level (+4/+2) at 1.08 eV.", "O₂ is taken as no richer than at 1000 K and 1 bar, and all else is at 0 K. With the Fermi level less than 0.21 eV above the valence-band top, or less than 0.69 eV below the conduction-band bottom, its energy is below zero, so it would form until it had pushed the Fermi level back."]}, "run_times": {"this_property": ["Our DFT code, r²SCAN single point, 10 runs: from 6 s (10 atoms, 108 k-points) to 45 s (81 atoms, 1 k-point, spin-polarised, charged cell) on 4 vCPUs, summing to 4.6 min.", "Our DFT code, HSE06 single point with band energies (10 atoms, 4×4×4 k-mesh, bands at 5 k-points): 23 s on 16 vCPUs (AMD EPYC).", "Our DFT code, r²SCAN single point with band energies, 2 runs (10 atoms, 6×6×6 k-mesh): 8 s (bands at 4 k-points) and 19 s (bands at 18 k-points) on 4 vCPUs.", "Our DFT code, r²SCAN DFPT Γ-point phonons, permittivity and Born charges with their ground state (10 atoms, 108 k-points, 108-point k-mesh for the density and further k-points of its own for the field's response): 26 s on 4 vCPUs (AMD EPYC 9R45).", "pydefect, finite-size charge corrections, 50 runs: 2 to 5 s each on 4 vCPUs, summing to 2.0 min.", "Its runs, timed or not, include those on the perfect crystal, and any on an element, but not those behind its hull of competing phases."]}}